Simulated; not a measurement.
{"formula": "Mg5In2Si2", "space_group": "Cmce", "property": "Bader charges", "method": {"name": "r²SCAN, with Bader's analysis of the density", "program": "our DFT code", "known_error": "In our tests on over 100 crystals, our DFT code's and VASP's mean charges of an element differed by 0.01 e in the median, and by about 0.3 e at most, in perchlorates, where our DFT code's match a calculation with all the electrons."}, "notes": ["A Bader charge is not an oxidation state: in a salt it's usually smaller, and in an alloy it also counts how the atoms share the space.", "Our own script averages the atoms' charges, and gives any maximum of the density on a bond between two like atoms of a non-metal or metalloid to those atoms.", "Electrons between the atoms, as in an electride, count as an atom's unless the density has a maximum there."], "values": {"mean_charges_e": {"Mg": 1.51, "In": -1.43, "Si": -2.35}, "mean_basin_volumes_Å3": {"Mg": 7.4, "In": 40.9, "Si": 35.8}}, "structure": {"cell": {"a": 16.694, "b": 6.757, "c": 6.752}, "sites": [["Mg", "4a", 0, 0, 0], ["Mg", "16g", 0.1198, 0.1807, 0.3186], ["In", "8d", 0.2322, 0, 0], ["Si", "8f", 0, 0.1219, 0.6216]], "relaxed_in": "r²SCAN", "starting_structure": "a calculated one from the Alexandria database"}, "ground_state": {"method": "r²SCAN", "program": "our DFT code", "energy_above_hull_meV_per_atom": 77, "magnetic_order": "none"}, "run_times": {"this_property": ["Our DFT code, r²SCAN single point with Bader charges (18 atoms, 270 k-points): 22 s on 16 vCPUs (Intel Xeon)."]}}